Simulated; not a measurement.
{"formula": "PbMg3(CO3)4", "space_group": "R32", "property": "effective masses", "method": {"name": "r²SCAN without spin–orbit coupling or phonons, as the bare bands' conductivity masses, averaged over each edge's carriers at 300 K", "program": "The DFT code and BoltzTraP2 26.3.1"}, "notes": ["A carrier's mass is the harmonic mean over directions.", "The distance to the next band is the least at one k-point, among the states within 0.1 eV of the edge.", "Spin–orbit coupling on its heavy atoms can change the masses markedly.", "Coordinates of k are in the reciprocal axes of the conventional cell.", "The remaining notes are on the crystal's structure and ground state.", "The gap in r²SCAN is typically 20 to 30% too narrow, by our tests.", "With spin–orbit coupling a gap in r²SCAN is usually too narrow, so it needn't be nearer the real one than the gap without."], "caution": "Some of these results are doubtful; see the notes after them.", "structure": {"cell": {"a": 9.604, "c": 7.93}, "sites": [["Pb", "3a", 0, 0, 0], ["Mg", "9d", 0.5473, 0, 0], ["C", "3b", 0, 0, 0.5], ["C", "9e", 0.4522, 0, 0.5], ["O", "9e", 0.5872, 0, 0.5], ["O", "9e", 0.8657, 0, 0.5], ["O", "18f", 0.0119, 0.2138, 0.1926]], "relaxed_in": "r²SCAN", "starting_structure": "a calculated one from the Alexandria database"}, "values": {"electron_mass_mₑ": 3.3, "electron_masses_by_direction_mₑ": {"in the ab plane": 2.8, "along c": 4.9}, "electron_density_of_states_mass_mₑ": 5.8, "effective_density_of_conduction_states_at_300_K_per_cm3": 3.5e+20, "conduction_bottom_at": "near k = (0, 1, 0.18)", "distance_to_the_next_conduction_band_eV": 0.0, "hole_mass_mₑ": 3.8, "hole_masses_by_direction_mₑ": {"in the ab plane": 2.8, "along c": 11}, "hole_density_of_states_mass_mₑ": 5.9, "effective_density_of_valence_states_at_300_K_per_cm3": 3.6e+20, "valence_top_at": "near k = (0, 1, 0.18)", "distance_to_the_next_valence_band_eV": 0.29}, "ground_state": {"method": "r²SCAN", "program": "dft", "energy_above_hull_meV_per_atom": 13, "magnetic_order": "none"}, "notes_on_the_results": {"notes": ["HSE06 puts the conduction bottom near zone-boundary point k = (1, 0, 0), so the electrons' masses may differ from these.", "HSE06 puts the valence top near zone-boundary point k = (1, 0, 0), so the holes' masses may differ from these."], "on_the_method": {"known_error": "We have no test on bands as narrow as its electrons' and holes', whose masses depend strongly on the functional, and whose real carriers often hop as small polarons."}}, "run_times": {"this_property": ["r²SCAN single point with band energies, 3 runs (20 atoms, 54 k-points): from 18 s (bands at 2 k-points) to 40 s (bands at 26 k-points) on 4 vCPUs (Intel Xeon), summing to 85 s.", "r²SCAN single point with band energies, 3 runs (20 atoms, 54 k-points): from 23 s (bands at 194 k-points) to 36 s (bands at 320 k-points) on 16 vCPUs (Intel Xeon), summing to 83 s.", "BoltzTraP2, band interpolation and Boltzmann transport (20 atoms, 5 bands, 236 irreducible k-points): 6 s on 4 vCPUs (AMD EPYC).", "Together these used 28 vCPU-minutes."]}}